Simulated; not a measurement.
{"formula": "Ba3Y(BO3)3", "space_group": "R-3", "property": "surface energy and band edges", "of": {"face": "(1 0 -1 1)", "terminations": ["O, with B at 0.21 Å, O at 0.43 Å and Y at 0.52 Å beneath it as cut", "Ba, with O at 0.18 Å beneath it as cut"]}, "method": {"name": "r²SCAN on a slab", "program": "dft"}, "notes": ["The cut breaks 12.6 Ba–O (2.67 to 3.01 Å), 3.2 Y–O (2.30 Å) and 1.6 B–O (1.39 Å) bonds per nm², for the two new faces together.", "The slab's two sides differ, so its energy and stress are their means, and any pair of numbers is in the order of the terminations.", "The slab is bare and stoichiometric. A learned potential (PET-OMat) chose its cut.", "The remaining notes are on the crystal's structure and ground state.", "The gap in r²SCAN is typically 20 to 30% too narrow, by our tests."], "caution": "Some of these results are doubtful; see the notes after them.", "structure": {"cell": {"a": 12.906, "c": 9.58}, "sites": [["Ba", "18f", 0.04, 0.4687, 0.3088], ["Y", "3a", 0, 0, 0], ["Y", "3b", 0, 0, 0.5], ["B", "18f", 0.0573, 0.1936, 0.2357], ["O", "18f", 0.0081, 0.2595, 0.1882], ["O", "18f", 0.0396, 0.8825, 0.1455], ["O", "18f", 0.0524, 0.1662, 0.3766]], "relaxed_in": "r²SCAN", "starting_structure": "a calculated one from the Materials Cloud three-dimensional crystals database, as copied in the data set Massive Atomic Diversity", "slab": {"atoms": 96, "thickness_A": 21.8, "surface_cell": {"a": 8.11, "b": 8.11, "gamma": 105.5}}}, "values": {"mean_surface_energy_J_per_m2": null, "ionisation_energy_eV": null, "electron_affinity_eV": null}, "ground_state": {"method": "r²SCAN", "program": "dft", "energy_above_hull_meV_per_atom": 6, "magnetic_order": "none"}, "notes_on_the_results": {"notes": ["As cut, the slab has an electric field inside, from a polar cut or from charge that passes between its sides, and it wasn't relaxed. Another termination of this face needn't have one. Such a field tilts a slab's levels, and makes its energy depend on its thickness. So its figures are unreliable, and none is given as a value.", "The remaining notes are on the crystal's structure and ground state.", "The crystal lies 6 meV per atom above another structure of this formula, one from the Materials Project in space group P6_3cm."], "on_the_method": {"known_error": "None applies, since it gives no value."}}, "run_times": {"this_property": ["The learned potential PET-OMat, first guess at the structure, which DFT may not use (32 atoms): 9 s on 4 vCPUs (AMD EPYC).", "The learned potential PET-OMat, screening and relaxations of candidate slabs, 4 runs: from 4.7 min (at most 128 atoms, 1 face) to 18 min (at most 128 atoms, 13 faces) on 16 vCPUs (AMD EPYC), summing to 40 min.", "r²SCAN relaxation in a fixed cell (64 atoms, 4 k-points, cell with vacuum, 6 steps): 57 s on 4 vCPUs (AMD EPYC 9R45).", "r²SCAN relaxation in a fixed cell, 5 runs (cell with vacuum): from 37 s (96 atoms, 4 k-points, 5 steps) to 2.4 min (192 atoms, 2 k-points, 8 steps) on 16 vCPUs (AMD EPYC), summing to 7.3 min.", "r²SCAN single point, 4 runs: from 18 s (32 atoms, 30 k-points) to 69 s (64 atoms, 9 k-points, cell with vacuum) on 4 vCPUs, summing to 2.4 min.", "r²SCAN single point, 12 runs: from 18 s (64 atoms, 4 k-points, cell with vacuum) to 3.3 min (96 atoms, 49 k-points, cell with vacuum) on 16 vCPUs (AMD EPYC), summing to 13 min.", "r²SCAN single point with band energies, 3 runs (cell with vacuum): from 74 s (96 atoms, 9 k-points, bands at 17 k-points) to 6.4 min (192 atoms, 6 k-points, bands at 17 k-points) on 16 vCPUs (AMD EPYC), summing to 11 min.", "r²SCAN single point with band energies (32 atoms, 3×3×3 k-mesh, bands at 1 k-point): 12 s on 4 vCPUs (AMD EPYC).", "HSE06 single point with band energies (32 atoms, 3×3×3 k-mesh, bands at 1 k-point): 28 s on 16 vCPUs (AMD EPYC).", "HSE06 single point, 3 runs (cell with vacuum): from 84 s (64 atoms, 4 k-points) to 3.7 min (128 atoms, 2 k-points) on 16 vCPUs (AMD EPYC), summing to 7.0 min.", "Together these used 21 vCPU-hours.", "These runs were for 4 cuts of its faces together."]}}